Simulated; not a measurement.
{"formula": "KSrNpBr6", "space_group": "P-31c", "property": "a calculation that gave no result", "of": {"calculation": "an absorption spectrum", "settings": {"gap": "HSE06", "wavelength": 589, "thickness": 500}}, "method": {"name": "an absorption spectrum, for the crystal as relaxed in r²SCAN+rVV10", "program": "dft"}, "notes": ["The remaining notes are on the crystal's structure and ground state.", "A partly filled 5f shell has several states in r²SCAN, and a calculation can end in one that is up to 0.1 eV per atom above the lowest, with another gap and another ranking of the magnetic orders.", "The ground state's moments on neptunium are the spins alone, without the orbital moments that spin–orbit coupling brings. The real moments on neptunium, and their order, may be quite different, or they may vanish.", "With moments on an open 5f shell, the gap in r²SCAN+rVV10 was typically one to two thirds of HSE06's in our tests, both without spin–orbit coupling, which may narrow them.", "r²SCAN+rVV10 can choose the wrong magnetic order, or give one to a crystal that really has none."], "caution": "The crystal's structure or ground state is in some doubt; see the notes after the results.", "structure": {"cell": {"a": 7.71, "c": 13.308}, "sites": [["K", "2b", 0, 0, 0], ["Sr", "2c", "1/3", "2/3", 0.25], ["Np", "2d", "2/3", "1/3", 0.25], ["Br", "12i", 0.0134, 0.3672, 0.6268]], "relaxed_in": "r²SCAN+rVV10", "starting_structure": "a calculated one from the Alexandria database"}, "ground_state": {"method": "r²SCAN+rVV10", "program": "dft", "energy_above_hull_meV_per_atom": 65, "magnetic_order": "antiferromagnetic"}, "notes_on_the_results": {"notes": ["The electrons settled in another state when the spectrum was calculated.", "The remaining notes are on the crystal's structure and ground state.", "In its magnetic order, a distortion strains the crystal by up to 0.5% and shifts atoms by up to 0.02 Å, which is averaged out in the structure that is given."]}, "run_times": {"this_calculation": ["r²SCAN+rVV10 single point with independent-particle optics, with its SCF unconverged, 2 runs (36 atoms, 45 k-points, spin-polarised): 16 min (297 empty bands) and 16 min (1 k-point for the optics, 143 empty bands) on 16 vCPUs (Intel Xeon).", "r²SCAN+rVV10 single point with independent-particle optics (36 atoms, 45 k-points, 1 k-point for the optics, 143 empty bands, spin-polarised): 4.7 min on 16 vCPUs (Intel Xeon).", "Together these used 9.8 vCPU-hours."]}}